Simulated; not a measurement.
{"material": "amorphous Ga₁₉Te₈₁", "family": "infrared chalcogenide glasses", "design": {"base": "Te", "second": "Ga", "second_percent": 19, "third": null, "third_percent": 0, "fourth": null, "fourth_percent": 0}, "nominal_atomic_percent": {"Ga": 19.0, "Te": 81.0}, "method": "One cell of this glass, which learned potentials quenched from the melt and DFT then relaxed. One cell's values scatter about the glass's. The melts were cooled under a load, which was chosen to bring six trial glasses near their measured densities. So fast a quench leaves more disorder than a real glass has, and the composition may really crystallise or unmix. VASP then calculated the cells in r²SCAN+rVV10 at one k-point, without spin. A cell counts as relaxed if no force is over 0.15 eV/Å. A learned potential proposes how the ions follow a strain or a field, and directions in which it slides are pinned. That can leave one cell's modulus a fifth too high. The moduli are Voigt's averages, an upper bound. Neighbours are counted within 0.4 Å of the sum of their covalent radii but not across four-membered rings, and their means are over the atoms. The mean bond length averages each kind of bond's median. The formation energy is from the elements' crystals and molecules, whose runs had their own cutoff and k-meshes, with no correction. The electrons' responses are plain r²SCAN's. The spectrum is of independent electrons on a finer mesh, with the empty bands raised by HSE06's shift. Tauc's line is fitted where α is 100,000 to 400,000 per cm. The index is at 1550 nm, from that spectrum alone. The index leaves out the defects' absorption, below the Tauc gap or under 0.25 eV in r²SCAN. A nearly gapless cell's index can be a fifth from the others'.", "check_against_measurements": {"summary": "Against measurements on chalcogenide films and glasses, this method's mean error, and its root-mean-square error in a change, were: density 3% low and 4% (32 cases, and 1 with no value); Young's modulus 14% low and 20% (32 cases); index 7% high and 11% (18 cases); dielectric constant κ 4% high and 24% (8 cases, and 2 with no value); Tauc gap 22% low and 29% (27 cases). Over amorphous materials of all sorts, they were 1% high and 2% for 50 bond lengths, and 1% high and 13% for 53 coordination numbers. Between like materials the Tauc gap did no better than predicting no change. There were too few cases to judge dielectric constant κ. No formation energy or thermal conductivity was compared.", "properties": {"density": {"bar": "met", "least_change_taken_as_resolved": "10%"}, "Young's modulus": {"bar": "missed, with an error in a change of 20%, against a bar of 13% and 44% for predicting no change", "least_change_taken_as_resolved": "22%"}, "refractive index": {"bar": "missed, with an error in a change of 11%, against a bar of 3.5% and 22% for predicting no change", "least_change_taken_as_resolved": "13%"}, "mean bond length": {"bar": "missed, with an error in a change of 2.7% among films, against a bar of 2% and 22% for predicting no change", "least_change_taken_as_resolved": "4%"}, "mean coordination number": {"bar": "missed, with an error in a change of 13% (15% among films), against a bar of 10% and 69% for predicting no change", "least_change_taken_as_resolved": "17%"}}, "failed": {"Tauc gap, between like materials": "an error in a change of 29%, against a bar of 9% and 24% for predicting no change"}}, "atoms_in_the_cell": {"Ga": 18, "Te": 79}, "density_g_per_cm3": 5.488, "youngs_modulus_gpa": 21.516, "mean_coordination": 2.68, "mean_bond_length_angstrom": 2.725, "formation_energy_ev_per_atom": -0.075, "bulk_modulus_gpa": 18.186, "shear_modulus_gpa": 8.258, "failures": [], "structure_from_the_learned_potential": {"cubic_cell_side_angstrom": 15.014, "positions_angstrom": {"Ga": [[9.617, 14.799, 12.35], [4.671, 9.814, 9.142], [11.63, 5.726, 8.943], [10.751, 11.259, 6.101], [5.416, 7.955, 12.967], [13.556, 11.873, 13.414], [1.583, 14.194, 8.747], [9.644, 10.977, 12.797], [13.639, 12.011, 3.723], [6.532, 3.133, 6.333], [8.73, 8.728, 9.974], [12.26, 5.481, 0.404], [4.181, 5.087, 4.844], [14.901, 6.781, 7.164], [0.817, 4.968, 0.427], [13.075, 3.709, 5.801], [7.451, 1.871, 10.067], [1.113, 10.94, 11.08]], "Te": [[7.815, 12.275, 9.486], [14.0, 13.511, 5.812], [11.277, 14.736, 14.429], [12.287, 3.101, 14.207], [6.357, 9.17, 0.066], [9.838, 13.706, 3.563], [2.058, 8.268, 6.843], [5.387, 8.077, 7.321], [8.51, 14.933, 8.594], [2.472, 13.571, 4.757], [11.189, 11.035, 3.524], [3.325, 1.016, 5.864], [6.788, 6.075, 2.158], [2.239, 8.98, 9.716], [11.266, 11.914, 14.736], [2.223, 12.154, 7.117], [10.976, 14.485, 10.162], [2.898, 8.707, 13.229], [10.359, 4.555, 12.634], [9.182, 6.197, 9.886], [14.208, 9.665, 12.319], [10.077, 5.546, 1.83], [0.477, 4.691, 5.798], [8.119, 11.33, 6.441], [8.072, 13.22, 1.435], [2.693, 7.176, 4.194], [9.211, 2.624, 1.598], [12.037, 9.524, 7.537], [3.538, 14.215, 10.577], [0.486, 12.03, 0.179], [3.239, 11.459, 12.527], [5.944, 12.373, 3.033], [0.306, 5.929, 12.997], [3.492, 3.439, 2.874], [12.856, 1.911, 7.738], [13.827, 7.006, 9.497], [4.385, 1.275, 13.893], [14.641, 12.731, 9.767], [9.18, 1.55, 4.303], [13.478, 14.122, 12.015], [11.693, 3.257, 9.907], [5.576, 4.969, 10.336], [10.805, 10.12, 10.623], [0.321, 2.263, 3.142], [0.316, 2.373, 0.386], [6.555, 3.245, 1.457], [4.074, 12.509, 1.045], [3.937, 0.308, 1.404], [3.3, 5.466, 0.969], [8.333, 2.036, 12.513], [12.899, 7.831, 5.474], [4.629, 9.236, 3.878], [2.055, 0.439, 12.693], [3.598, 9.25, 1.22], [11.346, 13.764, 6.485], [4.128, 3.901, 7.162], [14.65, 3.451, 11.896], [4.883, 2.144, 10.319], [8.956, 8.604, 13.856], [2.95, 5.326, 11.821], [1.629, 3.839, 9.869], [6.795, 5.535, 4.92], [14.307, 13.764, 1.919], [6.384, 5.546, 12.942], [12.566, 2.499, 3.537], [4.942, 12.311, 8.278], [8.152, 8.647, 7.322], [6.455, 1.052, 4.771], [0.905, 1.39, 7.518], [14.165, 6.235, 2.018], [11.971, 6.862, 13.207], [11.218, 5.577, 6.266], [7.923, 8.821, 3.095], [0.17, 9.897, 3.706], [8.587, 3.091, 7.972], [14.649, 9.263, 1.026], [7.777, 12.855, 12.447], [6.445, 9.554, 11.103], [10.163, 8.42, 1.54]]}}, "structure_relaxed_by_dft": {"cubic_cell_side_angstrom": 15.081, "positions_angstrom": {"Ga": [[9.886, 14.962, 12.351], [4.733, 9.726, 9.223], [11.656, 5.812, 9.01], [10.747, 11.33, 5.851], [5.808, 8.187, 13.564], [13.723, 11.758, 13.394], [1.355, 13.975, 8.677], [9.833, 11.109, 12.75], [13.752, 12.099, 3.618], [6.612, 3.393, 6.207], [8.814, 8.808, 10.158], [12.029, 5.534, 0.547], [4.082, 4.973, 4.9], [14.908, 6.846, 7.201], [0.592, 4.697, 0.876], [13.009, 3.806, 5.973], [7.761, 1.999, 9.9], [1.123, 10.781, 11.085]], "Te": [[7.701, 12.443, 9.748], [14.033, 13.669, 5.718], [11.597, 14.851, 14.387], [12.261, 3.191, 14.347], [7.036, 10.01, 0.05], [9.979, 13.939, 3.475], [2.083, 8.185, 6.832], [5.551, 8.078, 7.351], [8.654, 14.872, 8.671], [2.933, 13.83, 4.922], [11.248, 11.291, 3.252], [3.662, 0.863, 6.624], [6.574, 5.655, 1.265], [2.323, 8.859, 9.787], [11.431, 12.059, 14.673], [2.296, 12.094, 6.968], [11.176, 14.437, 10.162], [3.245, 8.328, 14.052], [10.425, 4.707, 12.697], [9.212, 6.279, 10.017], [14.36, 9.494, 12.383], [9.831, 5.388, 2.026], [0.399, 4.6, 6.04], [8.161, 11.386, 6.39], [8.279, 13.75, 1.091], [2.34, 6.871, 4.227], [9.217, 2.306, 1.466], [12.18, 9.721, 7.326], [3.29, 14.138, 10.633], [0.527, 11.586, 0.136], [3.08, 11.983, 12.351], [6.255, 12.819, 2.726], [0.557, 5.895, 13.589], [3.146, 2.969, 3.491], [12.834, 1.863, 7.738], [13.781, 7.227, 9.484], [4.397, 1.462, 13.443], [14.579, 12.409, 9.646], [9.162, 1.747, 4.291], [13.737, 13.984, 11.876], [11.876, 3.287, 9.949], [5.406, 4.891, 10.225], [10.872, 10.325, 10.528], [14.51, 1.347, 3.262], [15.048, 2.174, 0.627], [6.572, 2.852, 1.16], [4.095, 13.049, 1.053], [3.732, 0.711, 0.991], [3.195, 4.637, 1.295], [8.55, 2.126, 12.397], [12.971, 7.893, 5.392], [4.611, 8.349, 3.357], [1.957, 0.951, 12.263], [3.455, 9.781, 1.352], [11.336, 13.887, 6.254], [4.218, 4.022, 7.357], [14.46, 3.955, 11.92], [5.142, 2.15, 10.257], [9.373, 8.851, 14.041], [3.178, 5.466, 12.085], [1.539, 4.407, 10.097], [6.629, 5.517, 4.554], [14.668, 13.679, 1.735], [6.673, 5.727, 13.499], [12.307, 2.982, 3.561], [4.911, 12.274, 8.409], [8.256, 8.76, 7.437], [6.513, 1.137, 4.847], [0.983, 1.258, 7.681], [13.946, 6.125, 2.302], [11.968, 7.003, 13.451], [11.179, 5.714, 6.355], [7.851, 9.403, 2.778], [0.062, 9.828, 3.725], [8.709, 3.292, 7.804], [14.528, 8.957, 1.113], [7.952, 13.041, 12.59], [6.467, 9.539, 11.269], [10.236, 8.17, 2.531]]}}, "run_times": ["melt and quench on a learned NEP in LAMMPS, and an anneal on PET-MAD-S 1.6, 6 runs (97 to 104 atoms): 1,114 to 1,553 s each on 4 vCPUs (AMD EPYC).", "r²SCAN+rVV10 relaxation in VASP, 6 runs (97 to 104 atoms): 918 to 3,360 s each on 16 vCPUs (AMD EPYC).", "r²SCAN response to a field in VASP, 2 runs (97 to 104 atoms): 3,620 to 4,247 s each on 16 vCPUs (AMD EPYC).", "r²SCAN+rVV10 force constants in VASP, 2 runs (97 to 104 atoms): 555 to 840 s each on 16 vCPUs (AMD EPYC, Intel Xeon).", "r²SCAN+rVV10 elastic constants in VASP, 6 runs (97 to 104 atoms): 941 to 2,301 s each on 16 vCPUs (AMD EPYC, Intel Xeon).", "HSE06 levels in VASP, 4 runs (97 to 104 atoms): 182 to 255 s each on 16 vCPUs (AMD EPYC).", "r²SCAN optical spectrum in VASP, 4 runs (97 to 104 atoms): 467 to 827 s each on 16 vCPUs (AMD EPYC, Intel Xeon).", "r²SCAN response to a field in VASP, with no result, 2 runs: 132 to 213 s each on 16 vCPUs (AMD EPYC)."]}